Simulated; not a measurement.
{"formula": "Lu2Mn2O7", "space_group": "Fd-3m", "property": "relaxed structure and formation energy", "method": {"name": "r²SCAN+U (U = 1.7 eV on Mn)", "program": "dft", "known_error": "On oxides and halides with a U in our tests, it missed measured formation enthalpies by 0.03 eV per atom and volumes by 1% on average. Its competing phases and elements may have used any of our builds. Put on one zero, their energies agreed within 0.13 meV per atom in nine of ten, but about one magnetic run in fifty ended in another state."}, "notes": ["A learned potential took the relaxation's first steps, and DFT finished it. No distortion of lower symmetry was looked for, except any that an order of spins or orbitals brings, so the crystal may be unstable against one.", "The hull is built from a list of measured and predicted phases of these elements, in the same method. Most of those were relaxed by a learned potential and then loosely by DFT, which in a few left the potential's cell as it was.", "The energies of the metals with a U, and of O₂, F₂ and Cl₂, each have a shift that is fitted to measured formation enthalpies.", "A label such as O1 counts that element's sites, in the structure's order.", "The formation energy is relative to hcp Lu (ferromagnetic in r²SCAN, unlike the real metal; the moments lower that metal by about 25 meV per Lu atom), Mn's fitted energy and O₂'s fitted energy.", "Our list of phases has no other structure of this formula, so none was compared.", "In our tests on oxides, the gap in r²SCAN with a U missed measured ones by 0.5 eV on average, and was about as often too wide as too narrow.", "r²SCAN+U can choose the wrong magnetic order, or give one to a crystal that really has none."], "structure": {"origin_choice": 2, "cell": {"a": 9.811}, "sites": [["Lu", "16c", 0, 0, 0], ["Mn", "16d", 0.5, 0.5, 0.5], ["O", "8a", 0.125, 0.125, 0.125], ["O", "48f", 0.4195, 0.125, 0.125]], "relaxed_in": "r²SCAN+U (U = 1.7 eV on Mn)", "before_relaxation": {"source": "a calculated one from the Materials Project", "space_group": "Fd-3m", "origin_choice": 2, "cell": {"a": 9.751}, "sites": [["Lu", "16c", 0, 0, 0], ["Mn", "16d", 0.5, 0.5, 0.5], ["O", "8a", 0.125, 0.125, 0.125], ["O", "48f", 0.4187, 0.125, 0.125]]}}, "values": {"formation_energy_eV_per_atom": -2.889, "energy_above_hull_meV_per_atom": 0, "band_gap_eV": 1.67, "gap_is_direct": false, "least_direct_gap_eV": 1.8, "density_g_per_cm3": 8.04, "volume_Å3_per_atom": 10.73, "magnetic_order": "ferromagnetic", "kind_of_order_is_decided_in_this_method": true, "net_moment_μB_per_formula_unit": 6.0, "dimensions_of_bonding": 3, "is_polar": false, "nearest_neighbours_Å": {"Mn–O": 1.91, "Lu–O": 2.12}, "neighbours": {"Lu": "8 O (2 at 2.12 and 6 at 2.40 Å, the nearest two 180° apart)", "Mn": "6 O at 1.91 Å [MnO₆ octahedron, angles 83 to 97°]", "O1": "4 Lu at 2.12 Å", "O2": "2 Mn at 1.91 Å (131° apart) and 2 Lu at 2.40 Å"}, "shortest_distances_of_other_pairs_Å": {"Lu–Lu": 3.47, "Lu–Mn": 3.47, "Mn–Mn": 3.47}, "lowest_mixture_of_other_formulas": [{"formula": "LuMn2O5", "space_group": "Pbam", "share_of_atoms": 0.727, "formation_energy_eV_per_atom": -2.645, "structure_is_from": "the Materials Project"}, {"formula": "Lu2O2(O2)", "space_group": "C2/m", "share_of_atoms": 0.273, "formation_energy_eV_per_atom": -3.296, "structure_is_by_analogy": true}], "energy_above_that_mixture_meV_per_atom": -66}, "measured": ["The measured Weiss temperature is 59.9 K, by magnetic susceptibility, on a powder (Karoblis et al., Inorganic Chemistry, 2023).", "Measured: saturation moment per atom 0.4727 μB (powder, 5 K, magnetization versus field)."], "notes_on_the_results": {"notes": ["Through its 8 O, Lu shares edges with 6 Lu and 6 Mn. Through its 6 O, Mn shares edges with 6 Lu, and corners with 6 Mn (Mn–O–Mn 131°).", "The relaxed crystal is itself among the listed phases, one from the Materials Project, and the Materials Project or the COD lists a sample in its space group.", "Occupations of the d shells' natural orbitals, out of 1 for each spin, with U = 1.7 eV on Mn: Mn, majority 0.99 × 3, 0.50 × 2 and minority 0.32 × 2, 0.11 × 2, 0.09.", "The band gap runs from the top of the valence bands at X in the minority spin to the bottom of the conduction bands at Γ in the other. The least direct gap within one spin lies at Γ."]}, "run_times": {"relaxation_and_ground_state": ["r²SCAN+U single point, 5 runs (22 atoms): from 10 s (4×4×4 k-mesh, light settings) to 28 s (6×6×6 k-mesh, spin-polarised) on 4 vCPUs (AMD EPYC), summing to 95 s.", "r²SCAN+U single point, 4 runs (44 atoms, spin-polarised): from 15 s (32 k-points, light settings) to 38 s (108 k-points) on 16 vCPUs (AMD EPYC), summing to 86 s.", "r²SCAN+U relaxation, 3 runs (spin-polarised, 5 steps): from 12 s (22 atoms, 4×4×4 k-mesh) to 46 s (44 atoms, 36 k-points) on 16 vCPUs (AMD EPYC), summing to 81 s.", "r²SCAN+U single point with band energies, 2 runs (22 atoms, 6×6×6 k-mesh, spin-polarised): 13 s (bands at 5 k-points) and 17 s (bands at 20 k-points) on 16 vCPUs (AMD EPYC).", "Together these used 59 vCPU-minutes."]}}